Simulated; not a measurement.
{"formula": "Na3Li3MgBr8", "space_group": "R-3m", "property": "relaxed structure and formation energy", "method": {"name": "r²SCAN+rVV10", "program": "dft"}, "notes": ["A learned potential took the relaxation's first steps, and DFT finished it. No distortion of lower symmetry was looked for, except any that an order of spins or orbitals brings, so the crystal may be unstable against one.", "The hull is built from a list of measured and predicted phases of these elements, in the same method. Most of those were relaxed by a learned potential and then loosely by DFT, which in a few left the potential's cell as it was.", "A label such as Br1 counts that element's sites, in the structure's order.", "The formation energy is relative to bcc Na, bcc Li, hcp Mg and solid Br₂.", "Our list of phases has no other structure of this formula, so none was compared.", "The gap of a halide in r²SCAN+rVV10 is typically 25 to 35% too narrow, by our tests."], "structure": {"cell": {"a": 7.891, "c": 20.053}, "sites": [["Na", "9d", 0.5, 0, 0.5], ["Li", "9e", 0.5, 0, 0], ["Mg", "3a", 0, 0, 0], ["Br", "6c", 0, 0, 0.2566], ["Br", "18h", 0.1631, 0.8369, 0.0751]], "relaxed_in": "r²SCAN+rVV10", "before_relaxation": {"source": "a calculated one from the Alexandria database", "space_group": "R-3m", "cell": {"a": 8.022, "c": 20.555}, "sites": [["Na", "9d", 0.5, 0, 0.5], ["Li", "9e", 0.5, 0, 0], ["Mg", "3a", 0, 0, 0], ["Br", "6c", 0, 0, 0.2572], ["Br", "18h", 0.1619, 0.8381, 0.0738]]}}, "values": {"formation_energy_eV_per_atom": -1.749, "energy_above_hull_meV_per_atom": 8, "cohesive_energy_eV_per_atom": 3.21, "band_gap_eV": 5.21, "gap_is_direct": true, "least_direct_gap_eV": 5.21, "density_g_per_cm3": 3.47, "volume_Å3_per_atom": 24.03, "magnetic_order": "none", "dimensions_of_bonding": 3, "is_polar": false, "nearest_neighbours_Å": {"Mg–Br": 2.69, "Li–Br": 2.75, "Na–Br": 2.9}, "neighbours": {"Na": "6 Br (2 at 2.90 and 4 at 2.91 Å) [NaBr₆ octahedron, angles 83 to 97°]", "Li": "6 Br at 2.75 Å [LiBr₆ octahedron, angles 86 to 94°]", "Mg": "6 Br at 2.69 Å [MgBr₆ octahedron]", "Br1": "3 Li at 2.75 Å and 3 Na at 2.90 Å", "Br2": "1 Mg at 2.69 Å, 2 Li at 2.75 Å and 2 Na at 2.91 Å"}, "shortest_distances_of_other_pairs_Å": {"Na–Na": 3.95, "Li–Li": 3.95, "Li–Mg": 3.95}, "lowest_mixture_of_other_formulas": [{"formula": "NaBr", "space_group": "Fm-3m", "share_of_atoms": 0.4, "formation_energy_eV_per_atom": -1.8, "structure_is_from": "the Materials Project"}, {"formula": "Li2MgBr4", "space_group": "Cmmm", "share_of_atoms": 0.35, "formation_energy_eV_per_atom": -1.727, "structure_is_from": "the Materials Project"}, {"formula": "Li6MgBr8", "space_group": "Fm-3m", "share_of_atoms": 0.25, "formation_energy_eV_per_atom": -1.732, "structure_is_from": "the Materials Project"}], "energy_above_that_mixture_meV_per_atom": 8}, "notes_on_the_results": {"notes": ["Through its 6 Br, Na shares edges with 4 Na, 4 Li and 2 Mg, and corners with 6 Li. Through its 6 Br, Li shares edges with 4 Na, 4 Li and 2 Mg, and corners with 6 Na. Through its 6 Br, Mg shares edges with 6 Na and 6 Li.", "No moments survive from a start with parallel spins.", "The band gap is direct, at Γ."], "on_the_method": {"known_error": "On compounds with a large volume per atom in our tests, it missed measured formation enthalpies by 0.06 eV per atom and volumes by 1.7% on average. Its competing phases and elements may have used any of our builds. Put on one zero, their energies agreed within 0.13 meV per atom in nine of ten, but about one magnetic run in fifty ended in another state."}}, "run_times": {"relaxation_and_ground_state": ["The learned potential PET-MAD, first guess at the structure, which DFT may not use (15 atoms): 21 s on 4 vCPUs (Intel Xeon).", "r²SCAN+rVV10 single point, 2 runs (15 atoms): 9 s (5×5×5 k-mesh) and 13 s (3×3×3 k-mesh, spin-polarised) on 4 vCPUs (Intel Xeon).", "r²SCAN+rVV10 relaxation (15 atoms, 3×3×3 k-mesh, 5 steps): 13 s on 4 vCPUs (Intel Xeon).", "r²SCAN+rVV10 single point with band energies (15 atoms, 3×3×3 k-mesh, bands at 38 k-points): 7 s on 16 vCPUs (Intel Xeon).", "r²SCAN+rVV10 single point with band energies (15 atoms, 3×3×3 k-mesh, bands at 3 k-points): 7 s on 4 vCPUs (Intel Xeon).", "Together these used 6.1 vCPU-minutes."]}}